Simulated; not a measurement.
{"material": "anatase TiO₂ with 6 Sn for Ti in 8 formula units, with its cations in a quasi-random order, stress-free", "wanted": "its permittivity, soft modes and gap, as a capacitor's dielectric", "series": ["anatase TiO₂ with 6 M for Ti in 8 formula units, with its cations in a quasi-random order, stress-free: M changes", "anatase TiO₂ with n times 1 Sn for Ti, with its cations in a quasi-random order, stress-free: the share changes"], "method": "Plane-wave PAW DFT in VASP 6.6.1 (a patched build, r10), at 0 K and without spin, in a neutral periodic cell, Ti₂Sn₆O₁₆. It has a cutoff of 600 eV, mostly the GW potentials, a correction for Pulay stress, and 8 k-points, moved a quarter of a step off Γ. Its cations' order is the one in that cell whose pair correlations are nearest to a random alloy's. The learned potential PET-MAD searched for distortions from 34 shaken starts, and PBEsol relaxed its lowest minimum. Each functional relaxed the atoms and the lattice itself, and went on downhill wherever a vibration at Γ was unstable, alone or with a strain, whose stiffness was taken from the learned potential. So only distortions with this cell's period were tried. Force constants are by central differences: along all 69 directions in PBEsol, and along the soft and polar ones (16 in r²SCAN+rVV10 and 14 in the LDA) in the others, with PBEsol's between the rest. Optical permittivities and Born charges are by perturbation theory, which VASP doesn't have for meta-GGAs. So each permittivity that is labelled r²SCAN+rVV10 has that functional's structure and forces, but PBEsol's optical part and Born charges on that structure. For fields of 1 MV/cm, the atoms are relaxed at fixed strain under the field's forces on their zero-field Born charges, with the symmetry that the field leaves. Gaps are on a finer mesh through Γ. A hybrid's is for the r²SCAN+rVV10 structure, as PBEsol's gap there plus the hybrid's change from it on a coarse mesh. The dielectric-dependent hybrid is PBE0 with its share of exact exchange set to 1 over PBEsol's mean optical permittivity there.", "definitions": "Permittivities are relative and at fixed strain, for one domain with classical ions at 0 K, and have no part from moving walls, hopping defects or carriers. a, b and c are the conventional axes of the ideal anatase structure, as this cell deforms them. Where it shears them, values along a, b and c are along the three perpendicular directions that lie nearest to them. A mean is a third of the trace. A numerical range is for every force constant being 0.1 eV/Å² stiffer or softer, and a permittivity is given as over a value where a direction that carries a dipole is too flat to resolve. The permittivity between two fields is the change in electric displacement over the change in field, each applied to the relaxed cell. An axis's soft mode is the lowest transverse vibration that gives at least a tenth of the ions' permittivity along it, or else the one that gives most. Where several give about a tenth, a slight change in the forces can change which that is. A negative frequency is an imaginary one. A polar distortion is one that allows a polarisation which the ions on their ideal sites wouldn't, and may be only a dopant's off-centring. Shifts are from the nearest ideal sites, less the anions' mean shift. Their polarisation has no part from the electrons, and includes that of the atoms that move around a dopant or vacancy, which isn't ferroelectricity. Space groups hold within 0.012 Å, and coordinations are Hoppe's effective ones. A cell's framework is the bonds of the cations on Ti's sites, up to 1.3 times each one's mean length. The cell counts as its phase while it keeps most of the ideal framework's bonds, gains few others, and keeps roughly its shape, so it may be tilted, distorted, or rebuilt around a dopant.", "known_errors": ["Against measurements, where the first method is judged by marks that were set beforehand. In these checks alone, a cell with any polar distortion counts as having a 1/ε of 0, since none of the measured crystals is ferroelectric.", "1/ε of rutile, anatase, SnO₂ and GeO₂ at room temperature, in r²SCAN+rVV10, PBEsol and the LDA: 7 values are off by a mean 27%, 31% and 21%, or with signs −23%, −31% and −19% (mark 20%). That misses.", "1/ε of rutile, titanates and BaZrO₃ under 50 K, in r²SCAN+rVV10, PBEsol and the LDA: 6 values are off by a mean 32%, 49% and 31%, or with signs −27%, −49% and −2.7% (mark 20%). That misses.", "1/ε between undoped oxides or their axes, in r²SCAN+rVV10, PBEsol and the LDA: 20 changes are off by 23%, 24% and 26% of their mean size (mark 50%); the sign is right in 20, 20 and 20 of 20 (mark 80%). That passes. Scored again afterwards, with each polar cell's own permittivity: 20 changes are off by 24%, 26% and 26% of their mean size; the sign is right in 20, 19 and 20 of 20.", "1/ε with doping or alloying, in rutile, perovskites and MgO, where Al in rutile has only a sign, in r²SCAN+rVV10, PBEsol and the LDA: 7 changes are off by 132%, 122% and 136% of their mean size (mark 50%); the sign is right in 8, 5 and 7 of 10 (mark 80%). That misses. Scored again afterwards, with each polar cell's own permittivity: 7 changes are off by 62%, 72% and 63% of their mean size; the sign is right in 8, 6 and 7 of 10.", "SrTiO₃'s permittivity between ±1 MV/cm at room temperature, from a fit that is probably extrapolated, and which of two directions in rutile a field lowers more, in r²SCAN+rVV10, PBEsol and the LDA: 1 value is off by 39%, 54% and 17%, or with signs 39%, 54% and 17% (mark 30%); the sign is right in 1, 1 and 1 of 1 (mark 100%). That misses.", "Undoped oxides' soft modes at room temperature, in r²SCAN+rVV10, PBEsol and the LDA: 11 values are off by a mean 17%, 27% and 15%, or with signs −14%, −27% and −9% (mark 15%). That misses.", "Undoped oxides' lattice constants at room temperature, in r²SCAN+rVV10, PBEsol and the LDA: 12 values are off by a mean 0.2%, 0.3% and 1.2%, or with signs −0.2%, −0.3% and −1.2% (mark 0.5%). That passes.", "Undoped oxides' optical permittivity, which for the first method is PBEsol's on its structure, in r²SCAN+rVV10, PBEsol and the LDA: 7 values are off by a mean 15%, 16% and 15%, or with signs 15%, 16% and 15% (mark 10%). That misses.", "Undoped oxides' gaps, mostly optical ones, in HSE06, the dielectric-dependent hybrid, r²SCAN+rVV10, PBEsol and the LDA: 18 values are off by a mean 8%, 6%, 29%, 42% and 40%, or with signs −2.6%, 3.0%, −29%, −42% and −40% (mark 10%); 11 changes are off by 38%, 20%, 38%, 48% and 43% of their mean size (mark 50%); the sign is right in 10, 11, 10, 9 and 10 of 11 (mark 80%). That passes.", "A ferroelectric cell's permittivity is that of one frozen domain. So a dopant or strain that makes it more polar can lower it here, and yet raise it at room temperature, by bringing the Curie point nearer. No such permittivity has a check against measurements.", "A finer k-mesh moved a soft mode's force constant by up to 0.1 eV/Å² in rutile, anatase and SrTiO₃, which is about 3% of a permittivity of 100, and 30% of one of 1,000. Equivalent axes can differ by as much. Four cases were repeated whole on finer meshes, which moved their gaps by under 1%.", "In the first 63 repeats in Quantum ESPRESSO, with other potentials, PBEsol's 1/ε differed by a median 3%. Soft crystals differed more: KTaO₃'s permittivity was about 330 here and 2,500 there, and BaO's 109 and 75.", "A doped cell is one arrangement, and not an average over them. So the arrangement, and the cell's shape, can decide the sign of a change, and of a trend with the share.", "The learned potential slightly favours polar forms. Of the first 135 cells that were searched again from another seed, two ended lower, by 1 and 4 meV per formula unit. "], "static_permittivity_along_a_b_c": {"r²SCAN+rVV10": [13.8, 14.6, 11.1], "PBEsol": [14.7, 15.5, 11.3], "LDA": [13.7, 14.2, 10.9]}, "mean_static_permittivity": {"r²SCAN+rVV10": 13.2, "PBEsol": 13.8, "LDA": 12.9}, "principal_static_permittivities": {"r²SCAN+rVV10": [10.6, 13.8, 15.1], "PBEsol": [10.8, 14.7, 16.0], "LDA": [10.5, 13.7, 14.7]}, "optical_permittivity_along_a_b_c": {"PBEsol on the r²SCAN+rVV10 structure": [4.6, 4.54, 4.61], "PBEsol": [4.62, 4.56, 4.65], "LDA": [4.55, 4.48, 4.57]}, "along b (the most polarisable axis in PBEsol)": {"static_permittivity's_numerical_range": {"r²SCAN+rVV10": [14.4, 14.7], "PBEsol": [15.4, 15.7], "LDA": [14.1, 14.4]}, "permittivity_between_fields_of_±1_MV_per_cm": {"r²SCAN+rVV10": 14.6, "PBEsol": 15.5, "LDA": 14.2}, "polarisation_gained_in_each_field_uC_per_cm2": {"r²SCAN+rVV10": [1.2, 1.2], "PBEsol": [1.28, 1.28], "LDA": [1.17, 1.17]}, "energy_stored_in_each_field_J_per_cm3": {"r²SCAN+rVV10": [0.61, 0.61], "PBEsol": [0.64, 0.64], "LDA": [0.58, 0.58]}}, "soft_mode_along_a_b_c_per_cm": {"r²SCAN+rVV10": [259, 264, 425], "PBEsol": [239, 250, 413], "LDA": [244, 256, 428]}, "its_share_of_the_ions'_permittivity": {"r²SCAN+rVV10": [0.23, 0.46, 0.65], "PBEsol": [0.21, 0.44, 0.36], "LDA": [0.21, 0.42, 0.59]}, "the_cell's_lowest_and_highest_optical_vibration_per_cm": {"PBEsol": [51, 760]}, "gap_eV": {"r²SCAN+rVV10": 3.09, "PBEsol": 2.35, "LDA": 2.54, "HSE06": 4.19, "dielectric-dependent hybrid": 4.62}, "dielectric-dependent_hybrid's_share_of_exact_exchange": 0.218, "space_group": {"r²SCAN+rVV10": "C2/m", "PBEsol": "C2/m", "LDA": "C2/m"}, "a_b_c_A": {"r²SCAN+rVV10": [3.919, 3.935, 10.133], "PBEsol": [3.926, 3.945, 10.215], "LDA": [3.891, 3.91, 10.149]}, "angles_deg": {"r²SCAN+rVV10": [90.2, 90.0, 90.0], "PBEsol": [90.2, 90.0, 90.0], "LDA": [90.2, 90.0, 90.0]}, "volume_per_formula_unit_A3": {"r²SCAN+rVV10": 39.07, "PBEsol": 39.55, "LDA": 38.6}, "mean_polar_shift_of_Ti_along_a_b_c_A": {"r²SCAN+rVV10": [0.0, 0.0, 0.0], "PBEsol": [0.0, 0.0, 0.0], "LDA": [0.0, 0.0, 0.0]}, "what_explains_them_in_r²SCAN+rVV10": {"by_element": {"Ti": {"mean_bond_A": 1.969, "shortest_bond_A": 1.931, "coordination": 6.0, "largest_shift_A": 0.07, "mean_PBEsol_born_charge_along_a_b_c_e": [5.29, 5.29, 4.75]}, "Sn": {"mean_bond_A": 2.052, "shortest_bond_A": 2.015, "coordination": 6.0, "largest_shift_A": 0.04, "mean_PBEsol_born_charge_along_a_b_c_e": [4.36, 4.36, 4.32]}, "O": {"largest_shift_A": 0.14, "mean_PBEsol_born_charge_along_a_b_c_e": [-2.3, -2.3, -2.22]}}, "framework's_bonds": {"ideal": 48, "lost": 0, "new": 0}, "valence_edge": {"over_the_mean_potential_at_the_oxygen_cores_eV": 122.2, "elements'_shares": {"O": 0.96}}, "conduction_edge": {"over_the_mean_potential_at_the_oxygen_cores_eV": 125.29, "elements'_shares": {"O": 0.48, "Sn": 0.45, "Ti": 0.07}}}, "changes": {"from": "anatase TiO₂, stress-free", "1000 over the mean static permittivity": {"r²SCAN+rVV10": 54.9, "PBEsol": 52.9, "LDA": 54.9, "methods_agree_on_the_sign": "yes"}, "the permittivity between fields of ±1 MV/cm along the most polarisable axis": {"r²SCAN+rVV10": -42.7, "PBEsol": -47.1, "LDA": -38.9, "methods_agree_on_the_sign": "yes"}, "the gap, in eV": {"r²SCAN+rVV10": 0.54, "PBEsol": 0.21, "LDA": 0.43, "HSE06": 0.5, "dielectric-dependent hybrid": 1.12, "methods_agree_on_the_sign": "yes"}}, "r²SCAN+rVV10_structure": {"cell_A": [[3.919, 3.935, -0.005], [3.919, -3.935, 0.005], [0.0, 0.013, -10.133]], "fractional_positions": {"Ti": "0.9945 0.5055 0.4952; 0.7555 0.7445 0.2548", "Sn": "0.4992 0.0008 0.4966; 0.2508 0.2492 0.2534; 0.9972 0.9983 0.0030; 0.2483 0.7472 0.7470; 0.7528 0.2517 0.7470; 0.5017 0.5028 0.0030", "O": "0.9939 0.5061 0.2992; 0.9996 0.5004 0.6942; 0.0002 0.9996 0.7964; 0.5078 0.9922 0.2949; 0.2478 0.2522 0.0506; 0.2422 0.2578 0.4551; 0.5022 0.9978 0.6994; 0.9944 0.9900 0.2097; 0.2400 0.7444 0.5403; 0.2496 0.7502 0.9536; 0.5004 0.4998 0.7964; 0.7556 0.2600 0.5403; 0.7504 0.7496 0.0558; 0.7561 0.7439 0.4508; 0.7498 0.2504 0.9536; 0.5100 0.5056 0.2097"}}, "run_times": ["a search with the learned potential PET-MAD (24 atoms): 70 s on 16 vCPUs (AMD EPYC).", "PBEsol relaxation in VASP, 2 runs (24 atoms): 126 to 203 s each on 16 vCPUs (AMD EPYC, Intel Xeon).", "PBEsol forces on displaced atoms in VASP, 2 runs (24 atoms): 1,377 to 1,471 s each on 16 vCPUs (AMD EPYC, Intel Xeon).", "r²SCAN+rVV10 relaxation in VASP (24 atoms): 1,283 s on 16 vCPUs (AMD EPYC).", "PBEsol permittivity and Born charges by perturbation theory in VASP, 2 runs (24 atoms): 959 to 980 s each on 16 vCPUs (AMD EPYC).", "r²SCAN+rVV10 forces on displaced atoms in VASP, 3 runs (24 atoms): 660 to 1,165 s each on 16 vCPUs (AMD EPYC, Intel Xeon).", "r²SCAN+rVV10 relaxation under constant forces in VASP (24 atoms): 624 s on 16 vCPUs (AMD EPYC).", "r²SCAN+rVV10 levels on a fine mesh in VASP (24 atoms): 718 s on 16 vCPUs (AMD EPYC).", "PBEsol relaxation under constant forces in VASP (24 atoms): 104 s on 16 vCPUs (Intel Xeon).", "PBEsol levels on a fine mesh in VASP, 2 runs (24 atoms): 337 to 346 s each on 16 vCPUs (AMD EPYC).", "LDA relaxation in VASP (24 atoms): 275 s on 16 vCPUs (AMD EPYC).", "LDA forces on displaced atoms in VASP (24 atoms): 700 s on 16 vCPUs (AMD EPYC).", "LDA permittivity and Born charges by perturbation theory in VASP (24 atoms): 1,318 s on 16 vCPUs (AMD EPYC).", "LDA relaxation under constant forces in VASP (24 atoms): 220 s on 16 vCPUs (AMD EPYC).", "LDA levels on a fine mesh in VASP (24 atoms): 319 s on 16 vCPUs (AMD EPYC).", "HSE06 single point in VASP (24 atoms): 700 s on 32 vCPUs (AMD EPYC).", "dielectric-dependent hybrid single point in VASP (24 atoms): 742 s on 32 vCPUs (AMD EPYC)."]}